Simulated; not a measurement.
{"formula": "HfS2", "space_group": "R-3m", "property": "point defect", "of": {"defect": "P on S's site", "site": ["S", "6c", 0, 0, 0.3755]}, "method": {"name": "HSE06 supercell at one k-point, with the atoms held where r²SCAN+rVV10 left them after a search in PBEsol, and corrected for its size", "program": "VASP 6.6.1, with our DFT code for the band gap and the permittivities, and pydefect 0.10.1 for the correction", "known_error": "Only two deep acceptors' levels were checked, which were 0.06 and 0.13 eV deeper than measured."}, "notes": ["Charges from +3 to −1 were calculated, in a supercell of 48 atoms whose images lie 9.6 Å apart. There, at one mean-value k-point, away from Γ, VASP relaxed 17 defect structures with PBEsol, and then, with r²SCAN+rVV10, the best at each charge that the defect held. A relaxation stops, often at its first step in the second functional, once it is predicted to gain under 4 meV more in the first or 8 meV in the second, and that gain is counted. One that runs out of steps may have up to 50 meV left. The size correction (after Kumagai and Oba) uses a static permittivity of 5 to 36 by axis. Of two sites it is on the one that is lowest at a charge of −1, by 0.03 eV in PBEsol. Its other charges were started only there, and on another site its levels may differ.", "VASP then ran HSE06 on six of the defect's structures and on the perfect cell, with the atoms held. Those are the states that were stable in r²SCAN or might become so, and the hybrid hasn't tested any other charge. The valence-band top is the perfect cell's highest level, moved by r²SCAN's step from its k-point to the true top, and the gap of 1.8 eV is HSE06's by our DFT code. These values leave out spin–orbit coupling, which hardly changes the ground state's gap.", "Only the nearest neighbours are listed, so longer bonds may be left out.", "The remaining notes are on the crystal's structure and ground state.", "The gap in r²SCAN+rVV10 is typically 20 to 30% too narrow, by our tests."], "structure": {"cell": {"a": 3.632, "c": 35.655}, "sites": [["Hf", "6c", 0, 0, 0.0824], ["S", "6c", 0, 0, 0.2106], ["S", "6c", 0, 0, 0.3755]], "relaxed_in": "r²SCAN+rVV10", "starting_structure": "a calculated one from the Alexandria database"}, "values": {"host_band_gap_eV": 1.82, "stable_charges": [3, -1], "transition_levels": [{"charges": "+3/-1", "above_valence_band_eV": 0.88, "below_conduction_band_eV": 0.94}]}, "ground_state": {"method": "r²SCAN+rVV10", "program": "our DFT code", "energy_above_hull_meV_per_atom": 0, "magnetic_order": "none"}, "notes_on_the_results": {"notes": ["As the Fermi level rises through the gap, the defect's charge goes from +3 to −1. (+3/−1) lies 0.88 eV above the valence-band top and 0.94 eV below the conduction-band bottom. It takes more than one electron at once (negative U), and there the charge +2 lies 0.46 eV higher, +1 lies 0.41 eV higher and 0 lies 0.20 eV higher.", "Counting from the valence-band top, the study from r²SCAN+rVV10's energies, in the same gap, has (+3/−1) at 0.78 eV.", "At a charge of −1, it has 3 Hf at 2.51 Å, where S had 3 Hf at 2.54 Å. At a charge of +3, it has 2 S at 2.18 Å, where S had 3 Hf at 2.54 Å (of which 3 Hf are now 2.82 to 3.92 Å away), and lies 1.5 Å off the site."]}, "run_times": {"this_property": ["Our DFT code, r²SCAN single point, 2 runs (6 atoms): 6 s (100 k-points) and 9 s (338 k-points) on 4 vCPUs (AMD EPYC).", "Our DFT code, r²SCAN single point with band energies, 4 runs (6 atoms): from 6 s (100 k-points, bands at 39 k-points) to 9 s (100 k-points, bands at 61 k-points) on 4 vCPUs (AMD EPYC), summing to 29 s.", "Our DFT code, HSE06 single point with band energies, 2 runs (6 atoms, 128 k-points): 23 s (bands at 1 k-point) and 40 s (bands at 2 k-points) on 16 vCPUs (AMD EPYC).", "Our DFT code, r²SCAN DFPT Γ-point phonons, permittivity and Born charges with their ground state (6 atoms, 128 k-points, further k-points of its own for the field's response): 25 s on 16 vCPUs (AMD EPYC).", "pydefect, finite-size charge corrections, 29 runs: 2 to 5 s each on 4 vCPUs, summing to 95 s.", "Its runs, timed or not, include those on the perfect crystal, and the semilocal search for the defect's structures."]}}